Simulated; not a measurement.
{"formula": "Fr2FeCl6", "space_group": "Fm-3m", "property": "magnetic ground state among collinear orders", "method": {"name": "r²SCAN+U+rVV10 (U = 2.5 eV on Fe)", "program": "dft", "known_error": "On oxides and halides with a U in our tests, it told rightly whether a magnet has a net moment or is an antiferromagnet in 158 of 184, missed measured ordered moments by 0.3 μB on average, and gave an order to 10 of 11 that really have none."}, "notes": ["The moments are spins alone, and a site's is that within a sphere whose radius is about 0.4 of its atom's shortest bond.", "The values with spin–orbit coupling rest on a further run, with no atom moved and the spins started along c. All the others leave it out.", "The polarisation is averaged over about 0.1 eV.", "Nearly all the compounds of Fr from which the hull is built are copies of like elements' compounds, so a missing competing phase is likelier than usual."], "caution": "Some of these results are doubtful; see the notes after them.", "structure": {"cell": {"a": 10.235}, "sites": [["Fr", "8c", 0.25, 0.25, 0.25], ["Fe", "4a", 0, 0, 0], ["Cl", "24e", 0.2294, 0, 0]], "relaxed_in": "r²SCAN+U+rVV10 (U = 2.5 eV on Fe)", "starting_structure": "a guess, made by putting other elements into another crystal's structure, with its cell estimated from like compounds, by learned potentials and a fit to DFT's volumes"}, "values": {"magnetic_order": "ferromagnetic", "kind_of_order_is_decided_in_this_method": true, "net_moment_μB_per_formula_unit": 4.0, "magnetisation_T": 0.17, "site_moments_μB": {"Fe": 3.78}, "spin_polarisation_at_fermi_level_percent": 100, "whole_band_gap_of_the_insulating_spin_eV": 2.2, "with_spin_orbit": {"sizes_of_spin_moments_μB": {"Fe": 3.79}, "net_spin_moment_μB_per_formula_unit": 4.0}, "without_it_on_the_same_k_points": {"sizes_of_spin_moments_μB": {"Fe": 3.79}, "net_spin_moment_μB_per_formula_unit": 4.0}, "list_of_orders": [{"order": "parallel spins", "energy_meV_per_magnetic_atom": 0}, {"order": "spins opposed in 1/4 of the Fe–Fe pairs at 7.24 Å", "energy_meV_per_magnetic_atom": 12.2}, {"order": "spins opposed in half of the Fe–Fe pairs at 7.24 Å", "energy_meV_per_magnetic_atom": 22}, {"order": "spins opposed in 2/3 of the Fe–Fe pairs at 7.24 Å", "energy_meV_per_magnetic_atom": 38}]}, "ground_state": {"method": "r²SCAN+U+rVV10", "program": "dft", "energy_above_hull_meV_per_atom": 73}, "notes_on_the_results": {"notes": ["By their coarse meshes of k-points, the list's energies can be several meV off.", "This is the lowest state found from nine collinear starts. The list's distances and energies, per Fe, are from rougher runs with fewer k-points, on the structure relaxed from parallel spins. With the two compared states relaxed and with the full k-points, the best other state of short period (spins opposed in half of the pairs at 7.24 Å) lies 12.8 meV per Fe higher. An order that turns over less often, as with two layers up and two down, or unevenly, as with one spin in four, lies closer to parallel spins, at +7.3 meV per Fe with the full k-points, but isn't counted as the best other state. The list leaves out the state without moments, which lies at +3052.", "The Fe ions lie on a symmetry axis and, by a rough count from the net moment, may have their d level partly filled. Uniform strains that split it led to no clearly lower state, but no run started from a Jahn–Teller distortion that alternates from ion to ion. So r²SCAN+U+rVV10 could have missed a gap that needs such a distortion, or an order of the orbitals or charges.", "The electrons with a U may settle in several states, and this is the lowest that a search found in this cell.", "It is a half-metal, with its gap in the minority spin.", "The crystal comes out as a metal with its U, which suits insulators: a U favours moments, and an order of charges or orbitals that would open a gap can be missed."]}}